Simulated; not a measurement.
{"formula": "Ca3SeF3", "space_group": "R-3", "property": "spin–orbit splittings at the band edges", "method": {"name": "r²SCAN with spin–orbit coupling", "program": "dft", "known_error": "In our tests on 11 semiconductors with no atom heavier than tellurium, r²SCAN's split-off energies were typically 5% under the measured ones (in Carrier and Wei, arXiv:cond-mat/0403409), while its gaps are usually too narrow, and its spin splittings have had only one test against measurement (Sakano et al., arXiv:1205.3005)."}, "notes": ["The bands, and so the gap, were made self-consistent with spin–orbit coupling, with no atom moved.", "The crystal has an inversion, which with time reversal keeps every level twofold, so no band's spins are split.", "Coordinates of k are in the reciprocal axes of the conventional cell.", "The remaining notes are on the crystal's structure and ground state.", "The gap in r²SCAN is typically 20 to 30% too narrow, by our tests."], "structure": {"cell": {"a": 6.837, "c": 19.865}, "sites": [["Ca", "18f", 0.0004, 0.3245, 0.0883], ["Se", "6c", 0, 0, 0.3333], ["F", "18f", -0.0004, 0.6669, 0.1278]], "relaxed_in": "r²SCAN", "starting_structure": "a calculated one from the Alexandria database"}, "values": {"r²SCAN_gap_without_the_coupling_eV": 1.15, "r²SCAN_gap_with_the_coupling_eV": 1.15, "valence_top_at": "near k = (0, 0.44, 1.22)", "conduction_bottom_at": "zone-boundary point k = (0, 0, 1.5)", "valence_spin_splitting_meV": 0, "valence_spin_splitting_coefficient_α_eV_Å": 0, "conduction_spin_splitting_meV": 0, "conduction_spin_splitting_coefficient_α_eV_Å": 0}, "ground_state": {"method": "r²SCAN", "program": "dft", "energy_above_hull_meV_per_atom": 92, "magnetic_order": "none"}, "notes_on_the_results": {"notes": ["Without the coupling, neither edge is a threefold level that lies clear of the other bands, so no split-off energy is given."]}, "run_times": {"this_property": ["r²SCAN+SOC single point with band energies (14 atoms, 50 k-points, with a search for the band edges over many further k-points): 15 s on 16 vCPUs (AMD EPYC)."]}}